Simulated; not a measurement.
{"formula": "SrCo4Al8", "space_group": "I4/mmm", "property": "optical response and colour of a metal", "method": {"name": "r²SCAN", "program": "dft", "known_error": "In our tests on 21 metals, its reflectance near 633 nm missed the measured one by 4 percentage points in the median, but by 19 to 28 in copper, TiN and AuAl₂, and in an earlier test by 38 in VN."}, "notes": ["The spectrum is that of independent particles, without local fields or spin–orbit coupling. The free electrons' damping isn't calculated, but taken as 0.1 eV. The transitions between bands are smeared by 0.1 eV, and their lifetimes, which would smooth peaks and dips, are left out.", "A reflectance is a flat surface's at normal incidence, and the colour is that of its mirror reflection in daylight. They and ε are means over polarisations. The film is free-standing and has that mean ε, and the sunlight is AM1.5G. The sphere is far smaller than the wavelength, and a value for a range is a mean over photon energy. The dip is the lowest clear local minimum from 390 to 750 nm, and its place is only rough.", "These are the figures of the magnetic order that is given, and can change much with that order. The plasma energy and colour can be far off if the moments are false.", "The lowest plasmon is taken as the first energy at which ε₁ rises through zero with an ε₂ under 2, or under 5 if that zero is sharp. The strongest peak of energy loss can lie far higher. Over 8 eV ε₁ often grazes zero, so the plasmon can be many eV wide, and another zero could have counted. Its energy hasn't been tested against measurement.", "The remaining notes are on the crystal's structure and ground state.", "r²SCAN puts the magnetic metals Cr, Fe and Co too low in energy beside many of their compounds, so one that has been made can seem unstable, most of all where that element is among its competing phases.", "r²SCAN can give a metal moments that are too large, or that the real one lacks, and can choose the wrong order."], "caution": "The crystal's structure or ground state is in some doubt; see the notes after the results.", "structure": {"cell": {"a": 8.763, "c": 4.972}, "sites": [["Sr", "2a", 0, 0, 0], ["Co", "8f", 0.25, 0.25, 0.25], ["Al", "8i", 0.3469, 0, 0], ["Al", "8j", 0.2749, 0.5, 0]], "relaxed_in": "r²SCAN", "starting_structure": "a guess, made by putting other elements into a known structure and scaling its cell"}, "values": {"unscreened_plasma_energy_of_free_electrons_eV": 3.64, "least_unscreened_plasma_energy_over_polarisations_eV": 3.42, "polarisation_of_plasmon_and_onset": "none, as they are those of the mean ε", "lowest_plasmon_eV": 16.35, "interband_onset_eV": null, "reflectance_percent": {"450 nm": 52, "550 nm": 45, "633 nm": 49, "650 nm": 50}, "permittivity_at_633_nm": {"ε1": 1.5, "ε2": 15}, "dip_in_reflectance": {"wavelength_nm": 550, "reflectance_percent": 45}, "interband_ε2": {"0.5 eV": 75, "0.75 eV": 45, "1 eV": 29, "1.25 eV": 27, "1.5 eV": 24, "2 eV": 15, "3 eV": 19, "5 eV": 11}, "colour_CIELAB": {"L*": 74, "a*": 4, "b*": -5, "C*": 7}, "sunlight_absorbed_by_an_opaque_piece_percent": 43, "daylight_through_a_10_nm_film_percent": 28, "width_of_hyperbolic_range_eV": 0.0, "absorption_of_a_small_sphere_in_water_um2_per_um3": {"400 to 700 nm": 13, "700 to 1350 nm": 5.7}, "mean_interband_ε2_from_800_to_2500_nm": 37}, "ground_state": {"method": "r²SCAN", "program": "dft", "energy_above_hull_meV_per_atom": 125, "magnetic_order": "ferromagnetic", "kind_of_order_is_decided_in_this_method": false}, "notes_on_the_results": {"notes": ["The free electrons' plasma energy is 3.64 eV (3.7 across c and 3.4 along c). The mean ε₁ first rises through zero at 1.87 eV, but with an ε₂ of 16 that is too damped to count as a plasmon. The lowest zero that is sharp, or has little loss, is the plasmon at 16.35 eV.", "Up to 8 eV, the mean ε₂ of the transitions between bands has a local peak of 21 at 2.8 eV. It is already over 1 at 0.3 eV, the lowest energy that is looked at, so no onset is given. A clear window, in which it stays under 1 just above the plasmon, is looked for only where the plasmon lies under 5 eV.", "At 633 nm, by axis, ε is −1.1 + 15i across c and 6.7 + 15i along c. Depending on the polarisation, it reflects 51% across c and 44% along c, a contrast of 7 points.", "The absorption of a small sphere of it in water has no strong, clear peak between 0.5 and 5 eV, but rises to 48 μm² per μm³ by 5 eV. The sphere's plasmon needs ε₁ near −3.5 and a small ε₂.", "From 1.03 eV to 2.03 eV, ε₁ is negative for one polarisation and positive for another, and that is the widest of several such stretches. But to count as hyperbolic it has to be larger in size than ε₂ in both, and no such range is 0.05 eV wide. Within that stretch it comes nearest at 1.18 eV, where ε is −7.1 + 30i across c and 5.7 + 24i along c.", "The remaining notes are on the crystal's structure and ground state.", "The magnetic order is undecided, since the lowest states are too close to rank with confidence."]}, "run_times": {"this_property": ["r²SCAN single point with independent-particle optics (13 atoms, 500 k-points, 250-point k-mesh for the optics, 138 bands, k·p interpolation between the k-points, spin-polarised): 53 s on 16 vCPUs (AMD EPYC)."]}}